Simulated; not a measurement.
{"reaction": "Hf(MeCp)2Me(OMe) + NH3 → Hf(MeCp)2Me(NH2) + MeOH", "what": "Exchange of OMe in methoxo(methyl)bis(methylcyclopentadienyl)hafnium with NH3, in the gas", "ligands": {"MeCp": "methylcyclopentadienyl", "Me": "methyl", "OMe": "methoxo", "NH2": "amido"}, "about": "Each species is calculated as one uncharged molecule in vacuum, in its lowest form found, whatever its form in a real solid, liquid or vapour. Molecules are chosen to fill series, and some have never been made.", "series": ["Exchange of OMe in Hf(MeCp)2Me(OMe) with a co-reactant, in the gas"], "method": {"program": "The DFT code, in Gaussian basis sets, with all electrons and scalar relativity (X2C).", "structures": "Shapes, conformers and spins were searched with the learned potential OrbMol-v2. The lowest few of each spin were then relaxed in PBE0-D3(BJ), which also gave the harmonic vibrations. That used x2c-TZVPPall on C and H, and the energies' basis on other atoms.", "energies": "Single points on those structures, each with a search for lower electronic states, in x2c-TZVPPall (quadruple zeta from K on) with added diffuse functions, and with no counterpoise correction. Open shells are unrestricted, and so is a singlet where that lowers it. Each species has the spin that is lowest in ωB97M-V, which is the main method. ωB97M(2) is a double hybrid.", "CCSD(T)": "On restricted Hartree–Fock orbitals, in x2c-TZVPPall, plus MP2's change on going to x2c-QZVPPall with added diffuse functions. Hf to Hg instead have cc-pwCVTZ-PP and cc-pwCVQZ-PP, with core potentials. The valence is correlated, with any shells just under it, and the rest is frozen. It isn't extrapolated to a complete basis.", "thermal_terms": "An ideal gas at 1 bar, of rigid rotors with PBE0-D3(BJ)'s unscaled harmonic vibrations. The entropy of modes under about 100 cm⁻¹ is damped by Grimme's formula. Only one conformer counts, so entropies and free energies of floppy molecules are rough. All the methods share these terms, and the spin–orbit shift.", "charges_and_bond_orders": "Intrinsic charges and spin populations come from the DFT code's own form of intrinsic atomic orbitals, and bond orders are Wiberg–Mayer indices in similar orbitals.", "spin_orbit_coupling": "Its shift is that of self-consistent two-component PBE0, in a triple-zeta basis with spin–orbit core potentials on heavy atoms. A light degenerate radical has its first-order lowering instead, and a free F, Cl or Br atom has its hydride's shift plus that lowering (an atom's from the DFT code's built-in PBE atom)."}, "check_against_measurements": "This reaction counts as unchecked, as the check had too few cases like it. On 30 measured exchange enthalpies (nearly all the mean, per ligand, of replacing all of a centre's halides, methyls or hydrides with HF or water), ωB97M-V is off by a mean of 5 kJ/mol (11%), and passes the marks that were set beforehand.", "check_of_the_search": "Of 139 random reactions that were searched again, with 2.5 times the effort and other random starts, 0 of 263 species and 2 of 32 saddles came out over 4 kJ/mol lower. The largest fall in a barrier was 41 kJ/mol (13%). The reaction enthalpies moved by a mean of 0.1 kJ/mol (0.04%). That leaves out 1 whose repeat hadn't ended.", "products_less_reactants": {"enthalpy_at_298_K_kJ_per_mol": {"ωB97M-V": 62.0, "PBE0-D3(BJ)": 60.7, "r²SCAN-D4": 64.7, "ωB97M(2)": 61.9, "CCSD(T)": 66.0}, "agreement": "The 5 values agree on its sign. They span 5 kJ/mol, or 9% of ωB97M-V's.", "its_parts_kJ_per_mol": {"ωB97M-V electronic energy": 62.6, "spin–orbit shift": -0.1, "PBE0-D3(BJ) zero-point energy": 2.9, "heating to 298 K": -3.3}, "PBE0-D3(BJ)_entropy_at_298_K_J_per_mol_K": 11, "ωB97M-V_Gibbs_energy_at_1_bar_kJ_per_mol": {"298 K": 59, "500 K": 55, "700 K": 50}, "D3(BJ)_dispersion's_part_of_PBE0's_value_kJ_per_mol": 3.0}, "barrier": {"path": "One step, in the reactant's spin, in which one molecule of the co-reactant binds to the centre, and passes a hydrogen to the leaving ligand's donor atom. No other mechanism was searched, and one may be faster. Any complex of the two reactants isn't calculated here. Where a Lewis acid meets a base such as NH3 or H2O, the barrier from their complex can be higher by 100 kJ/mol or more.", "search": "It's the lowest found in 32 tries with the learned potential OrbMol-v2, refined in ωB97M-V. Only the potential's own saddle, which lies close by, was followed downhill to both sides.", "check_against_measurements": "This kind of step is unchecked, as the check had no such case. A check on 9 measured activation energies (of β-hydride elimination from alkyls of B, Al and Ga, and of the decay of SiH4, Si2H6 and GeH4) missed its marks, as only 5 gave a saddle in PBE0. With ωB97M-V added for such saddles, 9 of the same cases give one, and ωB97M-V is off by a mean of 10 kJ/mol (6.3%), and most on Si2H6, whose saddle lies under its products. Its changes between like molecules are 83% off, and too few are clear for a verdict.", "notes": ["PBE0-D3(BJ) gave no saddle here that could be followed down to both sides, so for this barrier the structures and vibrations of the saddle and the reactants are ωB97M-V's."], "from_the_separate_reactants_to_the_saddle_without_tunnelling": {"enthalpy_at_298_K_kJ_per_mol": {"ωB97M-V": 74.3, "PBE0-D3(BJ)": 72.4, "r²SCAN-D4": 74.9, "ωB97M(2)": 73.9, "CCSD(T)": 75.3}, "agreement": "The 5 values agree on its sign. They span 3 kJ/mol, or 4% of ωB97M-V's.", "its_parts_kJ_per_mol": {"ωB97M-V electronic energy": 75.1, "spin–orbit shift": 0.2, "ωB97M-V zero-point energy": 5.9, "heating to 298 K": -6.9}, "ωB97M-V_entropy_at_298_K_J_per_mol_K": -177, "ωB97M-V_Gibbs_energy_at_1_bar_kJ_per_mol": {"298 K": 127, "500 K": 163, "700 K": 198}, "D3(BJ)_dispersion's_part_of_PBE0's_value_kJ_per_mol": -17.7}, "saddle_in_ωB97M-V_with_PBE0's_charges_and_orders": {"imaginary_wavenumber_cm⁻¹": 110, "breaking": [{"bond": "N–H", "length_Å": 1.486, "order": 0.3}, {"bond": "Hf–O", "length_Å": 2.305, "order": 0.38}], "forming": [{"bond": "O–H", "length_Å": 1.058, "order": 0.54}, {"bond": "Hf–N", "length_Å": 2.295, "order": 0.57}], "moving_hydrogen's_intrinsic_charge_e": 0.35, "centre's_intrinsic_charge_e": 1.32, "atoms_Å": "Hf 0.000 0.000 0.000; C 0.833 -2.153 -1.060; C 1.463 -1.107 -1.770; C 1.320 -0.819 -3.234; C 2.348 -0.469 -0.865; C 2.242 -1.094 0.386; C 1.287 -2.137 0.272; H 0.104 -2.828 -1.474; H 1.249 0.250 -3.436; H 0.428 -1.294 -3.637; H 2.180 -1.201 -3.785; H 2.997 0.359 -1.098; H 2.782 -0.814 1.273; H 0.975 -2.805 1.059; C -0.423 2.368 0.783; C -1.387 2.167 -0.220; C -2.873 2.176 -0.034; C -0.689 1.979 -1.437; C 0.692 2.084 -1.184; C 0.866 2.306 0.201; H -0.641 2.520 1.828; H -3.178 1.449 0.718; H -3.381 1.935 -0.966; H -3.211 3.162 0.287; H -1.148 1.782 -2.392; H 1.475 2.011 -1.920; H 1.804 2.421 0.718; C -1.664 -0.765 -1.406; H -1.903 -1.821 -1.245; H -1.399 -0.671 -2.464; H -2.598 -0.213 -1.269; C -2.684 -1.719 1.365; O -1.780 -0.633 1.320; H -2.169 -2.677 1.259; H -3.398 -1.620 0.550; H -3.227 -1.711 2.311; N 0.314 -0.045 2.273; H -1.079 -0.534 2.107; H 0.426 0.811 2.797; H 0.973 -0.704 2.665"}}, "rates": {"method": "Transition-state theory for this one path, with no tunnelling or recrossing, for a free precursor molecule in 100 Pa of the co-reactant. It's capped where the step or its reverse would outrun the collisions of hard spheres 5 Å across. Where the two bind by over about 90 kJ/mol, most of the precursor can be held as their complex, and reacts more slowly than this. It's the forward rate alone, in the high-pressure limit, so a small molecule at a reactor's pressure can be far slower, and a surface far faster. The rates aren't checked against measurements, and an error of 10 kJ/mol changes one 8-fold at 300 °C. The methods share their entropies, whose error can be tenfold too, and isn't in the spread.", "200 °C": {"log10_of_the_rate_per_s": {"ωB97M-V": -7.4, "PBE0-D3(BJ)": -7.2, "r²SCAN-D4": -7.5, "ωB97M(2)": -7.4, "CCSD(T)": -7.6}, "spread_across_methods_in_powers_of_ten": 0.3, "in_ωB97M-V": {"set_by": "the saddle", "ΔH_kJ_per_mol": 74, "log10_of_the_prefactor_of_exp(−ΔH/RT)_per_s": 0.7}}, "300 °C": {"log10_of_the_rate_per_s": {"ωB97M-V": -5.9, "PBE0-D3(BJ)": -5.8, "r²SCAN-D4": -6.0, "ωB97M(2)": -5.9, "CCSD(T)": -6.0}, "spread_across_methods_in_powers_of_ten": 0.3, "in_ωB97M-V": {"set_by": "the saddle", "ΔH_kJ_per_mol": 75, "log10_of_the_prefactor_of_exp(−ΔH/RT)_per_s": 0.9}}, "400 °C": {"log10_of_the_rate_per_s": {"ωB97M-V": -4.8, "PBE0-D3(BJ)": -4.7, "r²SCAN-D4": -4.9, "ωB97M(2)": -4.8, "CCSD(T)": -4.9}, "spread_across_methods_in_powers_of_ten": 0.2, "in_ωB97M-V": {"set_by": "the saddle", "ΔH_kJ_per_mol": 75, "log10_of_the_prefactor_of_exp(−ΔH/RT)_per_s": 1.0}}}, "species": [{"species": "Hf(MeCp)2Me(OMe)", "name": "methoxo(methyl)bis(methylcyclopentadienyl)hafnium", "formula": "C14H20HfO", "spin": "singlet", "starts_relaxed": {"by the learned potential": 32, "by DFT, until clearly higher": 2}, "in_PBE0-D3(BJ)": {"bonds_to_the_centre": [{"ligand": "MeCp", "count": 1, "binds": "by 5 of its 5 possible donor atoms", "distances_Å": {"Hf–C": [2.508, 2.51, 2.52, 2.522, 2.525]}, "sum_of_those_bonds'_orders": 1.16, "ligand's_intrinsic_charge_e": -0.29}, {"ligand": "MeCp", "count": 1, "binds": "by 5 of its 5 possible donor atoms", "distances_Å": {"Hf–C": [2.5, 2.523, 2.529, 2.535, 2.554]}, "sum_of_those_bonds'_orders": 1.14, "ligand's_intrinsic_charge_e": -0.3}, {"ligand": "Me", "count": 1, "distances_Å": {"Hf–C": 2.26}, "bond_order": 0.82, "relaxed_force_constant_N_per_m": 170, "ligand's_intrinsic_charge_e": -0.39}, {"ligand": "OMe", "count": 1, "distances_Å": {"Hf–O": 1.934}, "bond_order": 0.99, "relaxed_force_constant_N_per_m": 313, "ligand's_intrinsic_charge_e": -0.36}], "angles_degrees": {"C–Hf–MeCp": [104, 105], "C–Hf–O": [97], "MeCp–Hf–MeCp": [130], "MeCp–Hf–O": [107, 109]}, "centre's_charge_e": {"intrinsic": 1.33, "Bader": 2.29}, "dipole_moment_D": 2.04, "highest_filled_level_eV": -6.29, "orbital_gap_eV": 6.01, "zero_point_energy_kJ_per_mol": 790.4, "entropy_at_298_K_J_per_mol_K": 582, "strongest_harmonic_infrared_bands_[cm⁻¹,km/mol]": [[811, 141], [822, 84], [1224, 367], [2979, 123], [3051, 102]], "atoms_Å": "Hf 0.000 0.000 0.000; C 2.431 -0.615 0.109; C 1.762 -1.563 0.911; C 1.928 -1.745 2.382; C 0.950 -2.336 0.046; C 1.121 -1.867 -1.270; C 2.034 -0.794 -1.234; H 3.131 0.123 0.471; H 0.998 -2.056 2.857; H 2.259 -0.822 2.861; H 2.678 -2.512 2.593; H 0.292 -3.135 0.352; H 0.623 -2.244 -2.148; H 2.366 -0.215 -2.081; C 0.967 2.083 0.989; C -0.403 2.140 1.335; C -0.972 2.070 2.710; C -1.127 2.266 0.137; C -0.213 2.337 -0.942; C 1.083 2.240 -0.415; H 1.783 1.994 1.690; H -0.298 1.550 3.392; H -1.924 1.540 2.711; H -1.139 3.074 3.108; H -2.204 2.282 0.055; H -0.473 2.430 -1.985; H 2.003 2.256 -0.978; C -1.355 -0.337 -1.777; H -1.679 -1.383 -1.809; H -0.898 -0.114 -2.747; H -2.256 0.278 -1.695; C -1.746 -1.641 2.180; O -1.209 -0.683 1.346; H -1.254 -2.616 2.062; H -2.812 -1.782 1.966; H -1.654 -1.343 3.232"}}, {"species": "NH3", "name": "ammonia", "formula": "H3N", "smiles": "N", "spin": "singlet"}, {"species": "Hf(MeCp)2Me(NH2)", "name": "amido(methyl)bis(methylcyclopentadienyl)hafnium", "formula": "C13H19HfN", "spin": "singlet", "starts_relaxed": {"by the learned potential": 32, "by DFT, until clearly higher": 2}, "in_PBE0-D3(BJ)": {"bonds_to_the_centre": [{"ligand": "MeCp", "count": 1, "binds": "by 5 of its 5 possible donor atoms", "distances_Å": {"Hf–C": [2.489, 2.493, 2.51, 2.537, 2.564]}, "sum_of_those_bonds'_orders": 1.18, "ligand's_intrinsic_charge_e": -0.28}, {"ligand": "MeCp", "count": 1, "binds": "by 5 of its 5 possible donor atoms", "distances_Å": {"Hf–C": [2.498, 2.504, 2.516, 2.52, 2.535]}, "sum_of_those_bonds'_orders": 1.18, "ligand's_intrinsic_charge_e": -0.28}, {"ligand": "Me", "count": 1, "distances_Å": {"Hf–C": 2.267}, "bond_order": 0.81, "relaxed_force_constant_N_per_m": 167, "ligand's_intrinsic_charge_e": -0.4}, {"ligand": "NH2", "count": 1, "distances_Å": {"Hf–N": 2.041}, "bond_order": 1.06, "relaxed_force_constant_N_per_m": 300, "ligand's_intrinsic_charge_e": -0.31}], "angles_degrees": {"C–Hf–MeCp": [104], "C–Hf–N": [99], "MeCp–Hf–MeCp": [132], "MeCp–Hf–N": [106]}, "centre's_charge_e": {"intrinsic": 1.27, "Bader": 2.24}, "dipole_moment_D": 2.2, "highest_filled_level_eV": -6.55, "orbital_gap_eV": 6.28, "zero_point_energy_kJ_per_mol": 748.7, "entropy_at_298_K_J_per_mol_K": 547, "strongest_harmonic_infrared_bands_[cm⁻¹,km/mol]": [[464, 116], [813, 150], [824, 71], [1557, 78], [3048, 62]], "atoms_Å": "Hf 0.000 0.000 0.000; C 2.396 -0.552 0.628; C 2.340 -0.709 -0.771; C 2.619 -1.956 -1.536; C 2.041 0.558 -1.319; C 1.970 1.499 -0.262; C 2.181 0.809 0.942; H 2.568 -1.345 1.341; H 1.945 -2.067 -2.386; H 3.644 -1.945 -1.916; H 2.520 -2.841 -0.906; H 1.937 0.774 -2.372; H 1.772 2.555 -0.366; H 2.158 1.233 1.933; C -0.995 1.566 -1.682; C -1.710 0.361 -1.836; C -1.746 -0.488 -3.061; C -2.433 0.155 -0.637; C -2.181 1.233 0.235; C -1.282 2.105 -0.406; H -0.346 2.006 -2.424; H -0.832 -0.378 -3.646; H -2.585 -0.202 -3.701; H -1.856 -1.544 -2.814; H -3.070 -0.691 -0.425; H -2.580 1.351 1.228; H -0.883 3.019 0.005; C -0.391 0.007 2.233; H 0.348 -0.603 2.761; H -1.375 -0.418 2.454; H -0.364 1.006 2.682; N -0.322 -1.980 -0.376; H 0.363 -2.716 -0.308; H -1.213 -2.399 -0.591"}}, {"species": "MeOH", "name": "methanol", "formula": "CH4O", "smiles": "CO", "spin": "singlet"}], "run_times": ["search over shapes, conformers and spins, with the learned potential OrbMol-v2, 4 runs (4 to 36 atoms): 11 to 374 s each on 4 vCPUs (AMD EPYC).", "PBE0-D3(BJ) relaxations and vibrations, in the DFT code, 2 runs (34 to 36 atoms): 589 to 785 s each on 16 vCPUs (AMD EPYC).", "single points in four functionals, with PBE0's charges and bond orders, in the DFT code, 4 runs (34 to 40 atoms): 213 to 318 s each on 16 vCPUs (AMD EPYC).", "PBE0-D3(BJ) relaxations and vibrations, in the DFT code, 2 runs (4 to 6 atoms): 7 to 16 s each on 4 vCPUs (AMD EPYC).", "single points in four functionals, with PBE0's charges and bond orders, in the DFT code, 3 runs (4 to 6 atoms): 7 to 20 s each on 4 vCPUs (AMD EPYC).", "PBE0 single points without and with spin–orbit coupling, in the DFT code, 4 runs (34 to 40 atoms): 17 to 27 s each on 16 vCPUs (AMD EPYC).", "CCSD(T) in a triple-zeta basis, and MP2 in a quadruple-zeta one, in the DFT code, 4 runs (34 to 40 atoms): 141 to 240 s each on one H200.", "PBE0 single points without and with spin–orbit coupling, in the DFT code, 3 runs (4 to 6 atoms): 3 to 7 s each on 4 vCPUs (AMD EPYC).", "CCSD(T) in a triple-zeta basis, and MP2 in a quadruple-zeta one, in the DFT code, 3 runs (4 to 6 atoms): 3 to 5 s each on 4 vCPUs (AMD EPYC).", "search for the saddle point, with the learned potential OrbMol-v2 (40 atoms): 2,191 s on 4 vCPUs (AMD EPYC).", "PBE0-D3(BJ) saddle search and vibrations, in the DFT code (40 atoms): 2,670 s on 16 vCPUs (AMD EPYC).", "ωB97M-V saddle search, relaxations and vibrations, in the DFT code (40 atoms): 568 s on 32 vCPUs (AMD EPYC)."]}